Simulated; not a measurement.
{"formula": "In2AlN3", "space_group": "Cmc2_1", "property": "pair of antisites", "of": {"defect": "Al and In on each other's sites", "charge": 0}, "method": {"name": "r²SCAN supercell, relaxed in a fixed cell", "program": "dft", "known_error": "It wasn't checked against measurement; in our tests larger cells changed it by up to 0.52 eV, and may change it by more where the two atoms aren't neighbours or leave their sites."}, "notes": ["Two nearby atoms of unlike elements, from among Al and In, were exchanged in a supercell of 72 atoms that repeats every 10.2 Å, and all atoms were relaxed in the fixed cell.", "Only the neutral defect was calculated, though in a crystal with a gap a charged one may cost less.", "The remaining notes are on the crystal's structure and ground state.", "The gap in r²SCAN is typically 20 to 30% too narrow, by our tests."], "structure": {"cell": {"a": 10.206, "b": 5.874, "c": 5.442}, "sites": [["In", "8b", 0.1619, 0.1736, 0], ["Al", "4a", 0, 0.341, 0.4976], ["N", "4a", 0, 0.3681, 0.1487], ["N", "8b", 0.1512, 0.1817, 0.601]], "relaxed_in": "r²SCAN", "starting_structure": "a calculated one from the Alexandria database"}, "values": {"energy_to_exchange_two_nearby_atoms_eV": 0.69}, "ground_state": {"method": "r²SCAN", "program": "dft", "energy_above_hull_meV_per_atom": 12, "magnetic_order": "none"}, "notes_on_the_results": {"notes": ["The cheapest pair is Al–In (3.44 Å), whose exchange takes 0.69 eV.", "The mean distance to the atoms that were nearest to each site goes from 1.90 to 2.12 Å with In on Al's site (4 N) and from 2.17 to 1.94 Å with Al on In's site (4 N). The only distance that shortens by 0.4 Å or more, to under 3.6 Å, is N–N, from 3.56 to 3.07 Å.", "The crystal's gap in r²SCAN is 1.36 eV, and the swap leaves no level deep in it, and no free electrons or holes.", "A learned potential (PET-OMat) gave DFT its first guesses, and found no other low minimum by pushing the atoms around this pair, leaving aside any in which it goes back. Also relaxed: Al–In (3.30 Å), 0.01 eV higher; Al–In (3.32 Å), 0.02 eV higher; Al–In (3.34 Å), 0.05 eV higher."]}, "run_times": {"this_property": ["The learned potential PET-OMat, relaxations of a supercell with an antisite pair (72 atoms, 4 defect positions): 26 s on 16 vCPUs (Intel Xeon).", "r²SCAN relaxation in a fixed cell, 5 runs (72 atoms, 8 k-points): from 20 s to 27 s (both of those: 4 steps) on 16 vCPUs (AMD EPYC), summing to 2.1 min.", "r²SCAN single point, 12 runs (72 atoms): from 25 s (16 k-points) to 43 s (8 k-points, spin-polarised) on 16 vCPUs, summing to 6.4 min.", "r²SCAN single point, 2 runs (12 atoms): 7 s (48 k-points) and 9 s (96 k-points) on 4 vCPUs (Intel Xeon 6975P-C).", "Together these used 2.4 vCPU-hours.", "Its runs, timed or not, include those on the perfect crystal."]}}